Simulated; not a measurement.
{"formula": "Ge2ON2", "space_group": "Cc", "property": "electric field gradients and quadrupole couplings", "method": {"name": "r²SCAN", "program": "dft", "known_error": "In our tests on 74 crystals, 83 quadrupole couplings of various elements lay typically 10% from the measured ones, and within 25% four times in five, though small ones can be far off."}, "notes": ["The gradients are for atoms at rest. Vzz is the tensor's principal value of largest size. A coupling is the size of eQVzz/h, for the isotope's tabulated quadrupole moment Q (Stone, IAEA, INDC(NDS)-0833, 2021). A site's number counts its element's sites in the structure's order.", "The remaining notes are on the crystal's structure and ground state.", "The gap in r²SCAN is typically 20 to 30% too narrow, by our tests."], "caution": "Some of these results are doubtful; see the notes after them.", "values": {"sites": {"Ge1": {"Vzz_1e21_V_per_m2": 6.11, "asymmetry": 0.66, "isotope": "73Ge", "quadrupole_coupling_size_MHz": 29.0, "highest_NQR_line_MHz": 4.65}, "Ge2": {"Vzz_1e21_V_per_m2": -3.29, "asymmetry": 0.85, "isotope": "73Ge", "quadrupole_coupling_size_MHz": 15.6, "highest_NQR_line_MHz": 2.44}, "O": {"Vzz_1e21_V_per_m2": 11.4, "asymmetry": 0.64, "isotope": "17O", "quadrupole_coupling_size_MHz": 7.06, "highest_NQR_line_MHz": 1.98}, "N1": {"Vzz_1e21_V_per_m2": -7.58, "asymmetry": 0.13, "Vzz_axis": "at 75° to its shortest bond (to Ge)", "isotope": "14N", "quadrupole_coupling_size_MHz": 3.74, "highest_NQR_line_MHz": 2.93}, "N2": {"Vzz_1e21_V_per_m2": -8.06, "asymmetry": 0.16, "Vzz_axis": "at 80° to its shortest bond (to Ge)", "isotope": "14N", "quadrupole_coupling_size_MHz": 3.98, "highest_NQR_line_MHz": 3.14}}}, "structure": {"cell": {"a": 5.35, "b": 9.717, "c": 5.313, "beta": 108.59}, "sites": [["Ge", "4a", 0, 0.0834, 0], ["Ge", "4a", 0.009, 0.2428, 0.5045], ["O", "4a", 0.1577, 0.3762, 0.379], ["N", "4a", 0.0721, 0.0784, 0.3601], ["N", "4a", 0.1512, 0.2243, 0.8689]], "relaxed_in": "r²SCAN", "starting_structure": "a calculated one from the Alexandria database"}, "ground_state": {"method": "r²SCAN", "program": "dft", "energy_above_hull_meV_per_atom": 73, "magnetic_order": "none"}, "notes_on_the_results": {"notes": ["By Löwdin's projections, N1's p orbital along the axis of Vzz holds 1.71 electrons, and the two across it 1.37 each on average; N2's p orbital along the axis of Vzz holds 1.72 electrons, and the two across it 1.36 each on average. These counts move charge from anions to cations, so they compare only between sites with like neighbours, and to about 0.03 electron. In our tests such counts followed large changes of a gradient, but not always those of about 10%.", "Where the asymmetry is near 1, Vzz's sign and axis say little.", "The remaining notes are on the crystal's structure and ground state.", "Another structure of this formula, a measured one (COD 1001224) in space group Cmc2_1, lies 69 meV per atom below the crystal."]}, "run_times": {"this_property": ["r²SCAN single point with electric field gradients (10 atoms, 288 k-points): 27 s on 4 vCPUs (Intel Xeon).", "r²SCAN single point (10 atoms, 288 k-points): 36 s on 4 vCPUs (Intel Xeon).", "Together these used 4.2 vCPU-minutes."]}}